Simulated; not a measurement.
{"formula": "Ca3Cu3Ga", "space_group": "C2/m", "property": "orbital make-up of the electronic states", "method": {"name": "r²SCAN, with Löwdin's projections of the states", "program": "our DFT code", "known_error": "In our tests on 61 crystals, our DFT code and VASP agreed within 0.05 eV on a centre and 1 point on a share nine times in ten, but another choice of orbitals often changes a share by 10 to 60% of itself, and typically moves a centre by 0.1 eV, or by 0.3 for an early metal's d and 0.7 for a metal's p."}, "notes": ["Our DFT code projects the states on free atoms' orbitals, made orthogonal by Löwdin's method, and our own script averages over energy, so counts and shares are approximate.", "A shell's centre is the mean energy of the middle 80% of its filled states, over all its element's atoms, and its marks are the means around their 10% and 90% points. Its count includes its share of the bonds, so a formally empty shell has one too.", "Energies are from the Fermi level, and states are counted down to −12 eV, or −17 for Ga 4s and Ga 4p. A shell may have gaps between its marks, so its centre is a mean and needn't be a level. Weight in a distant band can pull a mark far out, and the centre too.", "Densities of states are of both spins, and are converged to about 5%, except beside narrow peaks and in dips. Those at the Fermi level are averaged over about 0.1 eV, so beside a steep edge they take in its tail.", "The rest of the states lies in shells that aren't named, such as most elements' outer s, or in no orbital, as between the atoms. Most metals' empty p shells aren't projected on, so their neighbours' counts and shares take in part of that weight.", "The empty d shell of Ca is projected on for the shares, and not for the counts.", "The d shell of Ca is wide enough to take in part of the neighbours' states, so its weight at the Fermi level can be too high."], "values": {"filled_shells": {"Cu 3d": {"electrons_per_atom": 9.8, "centre_eV": -3.04, "lower_mark_eV": -3.6, "upper_mark_eV": -2.4}, "Ga 4s": {"electrons_per_atom": 1.6, "centre_eV": -6.1, "lower_mark_eV": -8.2, "upper_mark_eV": -1.6}, "Ga 4p": {"electrons_per_atom": 3.0, "centre_eV": -2.23, "lower_mark_eV": -4.8, "upper_mark_eV": -0.3}}, "states_at_the_fermi_level_per_eV_per_atom": 0.59, "mean_states_per_eV_per_atom_in_ranges_from_the_fermi_level": {"−1.5 to 0 eV": 0.43, "−0.3 to 0 eV": 0.56, "0 to 0.3 eV": 0.55, "0 to 1.5 eV": 0.63}, "shares_at_the_fermi_level_percent": {"Ca 3d": 36, "Ga 4p": 24, "Cu 3d": 6, "Ga 4s": 1, "the rest": 33}, "states_at_the_fermi_level_per_eV_per_atom_of_its_element": {"Ca 3d": 0.5, "Cu 3d": 0.087, "Ga 4s": 0.044, "Ga 4p": 0.97}}, "structure": {"cell": {"a": 10.623, "b": 4.317, "c": 14.311, "beta": 110.52}, "sites": [["Ca", "4i", 0.0318, 0, 0.385], ["Ca", "4i", 0.1062, 0, 0.9229], ["Ca", "4i", 0.2525, 0, 0.2338], ["Cu", "4i", 0.3666, 0, 0.4619], ["Cu", "4i", 0.4074, 0, 0.9211], ["Cu", "4i", 0.4433, 0, 0.7635], ["Ga", "4i", 0.2529, 0, 0.5959]], "relaxed_in": "r²SCAN", "starting_structure": "a calculated one from the Alexandria database"}, "ground_state": {"method": "r²SCAN", "program": "our DFT code", "energy_above_hull_meV_per_atom": 35, "magnetic_order": "none"}, "notes_on_the_results": {"notes": ["Within 1.5 eV of the Fermi level the density of states, per eV and atom and averaged over about 0.1 eV, is highest (0.86) at the upper end of that range. Within 1.5 eV of the Fermi level it is lowest (0.35) at −0.75 eV."]}, "run_times": {"this_property": ["Our DFT code, r²SCAN single point with density of states, 2 runs (14 atoms, 9×9×9 k-mesh, 17×17×17 k-mesh for the density of states): 2.8 to 6.0 min each on 16 vCPUs.", "Of these, the runs added for the analysis of the shells (methods run: r²SCAN) used 44 vCPU-minutes.", "Of these, the runs added for the analysis of the Fermi level (methods run: r²SCAN) used 95 vCPU-minutes.", "A calculation may also rest on runs that weren't added for it."]}}